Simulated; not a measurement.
{"formula": "Li4CdSn2S7", "space_group": "Cc", "property": "Bader charges", "method": {"name": "r²SCAN, with Bader's analysis of the density", "program": "our DFT code", "known_error": "In our tests on over 100 crystals, our DFT code's and VASP's mean charges of an element differed by 0.01 e in the median, and by about 0.3 e at most, in perchlorates, where our DFT code's match a calculation with all the electrons."}, "notes": ["Sites are numbered by element in the order of the structure's list, and are given only where an element's atoms differ by 0.05 e or more.", "A Bader charge is not an oxidation state: in a salt it's usually smaller, and in an alloy it also counts how the atoms share the space.", "Our own script averages the atoms' charges, and gives any maximum of the density on a bond between two like atoms of a non-metal or metalloid to those atoms.", "The values leave out spin–orbit coupling.", "The remaining notes are on the crystal's structure and ground state.", "The gap in r²SCAN is typically 20 to 30% too narrow, by our tests."], "values": {"mean_charges_e": {"Li": 0.89, "Cd": 0.95, "Sn": 1.62, "S": -1.11}, "charges_of_unlike_sites_e": {"S1": -1.03, "S2": -1.19, "S3": -1.07, "S4": -1.09, "S5": -1.08, "S6": -1.08, "S7": -1.2}, "mean_basin_volumes_Å3": {"Li": 3.7, "Cd": 20.4, "Sn": 18.4, "S": 34.9}}, "structure": {"cell": {"a": 17.572, "b": 6.957, "c": 10.38, "beta": 93.8}, "sites": [["Li", "4a", 0, 0.1595, 0], ["Li", "4a", 0.0677, 0.3175, 0.3545], ["Li", "4a", 0.2106, 0.3287, 0.07], ["Li", "4a", 0.3565, 0.3301, 0.7791], ["Cd", "4a", 0.2831, 0.1538, 0.4203], ["Sn", "4a", 0.1416, 0.1594, 0.701], ["Sn", "4a", 0.4269, 0.173, 0.1308], ["S", "4a", 0.0356, 0.3339, 0.7957], ["S", "4a", 0.1062, 0.1631, 0.1608], ["S", "4a", 0.1744, 0.3399, 0.5159], ["S", "4a", 0.2439, 0.1901, 0.8658], ["S", "4a", 0.3232, 0.3361, 0.2227], ["S", "4a", 0.3962, 0.1575, 0.5885], ["S", "4a", 0.461, 0.3361, 0.9443]], "relaxed_in": "r²SCAN", "starting_structure": "a calculated one from the Open Quantum Materials Database"}, "ground_state": {"method": "r²SCAN", "program": "our DFT code", "energy_above_hull_meV_per_atom": 0, "magnetic_order": "none"}, "run_times": {"this_property": ["Our DFT code, r²SCAN single point with Bader charges (28 atoms, 72 k-points): 65 s on 16 vCPUs (Intel Xeon)."]}}